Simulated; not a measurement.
{"formula": "Sr3Pd4Si2", "space_group": "C2/m", "property": "optical response and colour of a metal", "method": {"name": "r²SCAN", "program": "dft", "known_error": "In our tests on 21 metals, its reflectance near 633 nm missed the measured one by 4 percentage points in the median, but by 19 to 28 in copper, TiN and AuAl₂, and in an earlier test by 38 in VN."}, "notes": ["The spectrum is that of independent particles, without local fields or spin–orbit coupling. The free electrons' damping isn't calculated, but taken as 0.1 eV. The transitions between bands are smeared by 0.1 eV, and their lifetimes, which would smooth peaks and dips, are left out.", "A reflectance is a flat surface's at normal incidence, and the colour is that of its mirror reflection in daylight. They and ε are means over polarisations. The film is free-standing and has that mean ε, and the sunlight is AM1.5G. The sphere is far smaller than the wavelength, and a value for a range is a mean over photon energy.", "The lowest plasmon is taken as the first energy at which ε₁ rises through zero with an ε₂ under 2, or under 5 if that zero is sharp. The strongest peak of energy loss can lie far higher. Over 8 eV ε₁ often grazes zero, so the plasmon can be many eV wide, and another zero could have counted. Its energy hasn't been tested against measurement."], "values": {"unscreened_plasma_energy_of_free_electrons_eV": 3.2, "least_unscreened_plasma_energy_over_polarisations_eV": 1.68, "polarisation_of_plasmon_and_onset": "in the direction in which the crystal conducts best", "lowest_plasmon_eV": 11.03, "interband_onset_eV": null, "reflectance_percent": {"450 nm": 42, "550 nm": 49, "633 nm": 52, "650 nm": 54}, "permittivity_at_633_nm": {"ε1": -1.8, "ε2": 10}, "interband_ε2": {"0.5 eV": 52, "0.75 eV": 33, "1 eV": 21, "1.25 eV": 16, "1.5 eV": 15, "2 eV": 10, "3 eV": 7.2, "5 eV": 4.4}, "plasmonic_quality_−ε1/ε2_at_633_nm": 0.17, "colour_CIELAB": {"L*": 75, "a*": 1, "b*": 7, "C*": 7}, "sunlight_absorbed_by_an_opaque_piece_percent": 46, "daylight_through_a_10_nm_film_percent": 41, "width_of_hyperbolic_range_eV": 0.0, "absorption_of_a_small_sphere_in_water_um2_per_um3": {"400 to 700 nm": 27, "700 to 1350 nm": 6.5}, "mean_interband_ε2_from_800_to_2500_nm": 25}, "structure": {"cell": {"a": 11.571, "b": 4.318, "c": 8.921, "beta": 111.26}, "sites": [["Sr", "2a", 0, 0, 0], ["Sr", "4i", 0.3818, 0, 0.3054], ["Pd", "4i", 0.166, 0, 0.4302], ["Pd", "4i", 0.2805, 0, 0.9222], ["Si", "4i", 0.3378, 0, 0.6907]], "relaxed_in": "r²SCAN", "starting_structure": "a calculated one from the Alexandria database"}, "ground_state": {"method": "r²SCAN", "program": "dft", "energy_above_hull_meV_per_atom": 34, "magnetic_order": "none"}, "notes_on_the_results": {"notes": ["The free electrons' plasma energy is 3.20 eV (4.0 along b, 3.4 at 4° from c and 1.7 nearly perpendicular to the bc plane). The plasmon is given for light polarised in the direction in which the crystal conducts best. That polarisation's ε₁ first rises through zero at 3.71 eV, but with an ε₂ of 5.4 that is too damped to count as a plasmon. The lowest zero that is sharp, or has little loss, is the plasmon at 11.03 eV.", "For light polarised in the direction in which the crystal conducts best, the ε₂ of the transitions between bands is already over 1 at 0.3 eV, the lowest energy that is looked at, so no onset is given. A clear window, in which it stays under 1 just above the plasmon, is looked for only where the plasmon lies under 5 eV.", "At 633 nm, by axis, ε is −8.5 + 11i at 6° from c, −5.4 + 9.4i along b and 8.5 + 10i nearly perpendicular to the bc plane. Depending on the polarisation, the reflectance runs from 37 to 64%, a contrast of 27 points.", "The absorption of a small sphere of it in water has no strong, clear peak between 0.5 and 5 eV, but rises to 84 μm² per μm³ by 5 eV. The sphere's plasmon needs ε₁ near −3.5 and a small ε₂.", "From 0.34 eV to 4.45 eV, ε₁ is negative for one polarisation and positive for another, and that is the widest of several such stretches. But to count as hyperbolic it has to be larger in size than ε₂ in both, and no such range is 0.05 eV wide. Within that stretch it comes nearest at 1.96 eV, where ε is −8.5 + 11i at 6° from c and 8.5 + 10i nearly perpendicular to the bc plane."]}, "run_times": {"this_property": ["r²SCAN single point with independent-particle optics (9 atoms, 288 k-points, 150 bands, k·p interpolation between the k-points): 2.1 min on 4 vCPUs (AMD EPYC)."]}}